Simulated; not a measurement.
{"formula": "BaCd2As2", "space_group": "P-3m1", "property": "point defect", "of": {"defect": "Cd vacancy"}, "method": {"name": "r²SCAN+rVV10 supercell at one k-point, searched from several starting structures in PBEsol, corrected for its size, and set against HSE06's band edges", "program": "VASP 6.6.1, with our DFT code for the band edges and the permittivity, and pydefect 0.10.1 for the correction"}, "notes": ["Charges from +2 to −2 were calculated, in a supercell of 50 atoms whose images lie 11.0 Å apart. There, at one mean-value k-point, away from Γ, VASP relaxed 22 defect structures with PBEsol, and then, with r²SCAN+rVV10, the best at each charge that the defect held. A relaxation stops, often at its first step in the second functional, once it is predicted to gain under 4 meV more in the first or 8 meV in the second, and that gain is counted. One that runs out of steps may have up to 50 meV left. The size correction (after Kumagai and Oba) uses a static permittivity of 19 to 23 by axis.", "At a charge of 0 or above, the vacancy's holes can bond the anions around it in many ways. So further starting structures brought those anions together, or moved one towards the empty site. The most promising new structures, if any, were also relaxed in r²SCAN+rVV10, and count where it finds them clearly lower. A still lower one isn't ruled out.", "Only the nearest neighbours are listed, so longer bonds may be left out."], "caution": "The crystal's structure or ground state is in some doubt; see the notes after the results.", "values": {"host_band_gap_eV": 0.98, "stable_charges": [0, -1, -2], "transition_levels": [{"charges": "0/-1", "above_valence_band_eV": 0.01, "below_conduction_band_eV": 0.97, "kind": "shallow acceptor"}, {"charges": "-1/-2", "above_valence_band_eV": 0.05, "below_conduction_band_eV": 0.93, "kind": "shallow acceptor"}], "formation_energy_with_fermi_level_at_valence_band_top_eV": {"+2": 2.26, "0": 1.94, "-1": 1.95, "-2": 2.0}, "formation_energy_with_fermi_level_in_mid_gap_eV": 1.02, "growth_for_these_energies": {"favours_the_defect": "most", "chemical_potentials_from_elements_at_0_K_eV": {"Cd": -0.52}, "in_equilibrium_with": ["solid BaAs₂ from the Materials Project"]}, "opposite_growth": {"chemical_potentials_from_elements_at_0_K_eV": {"Cd": 0.0}, "in_equilibrium_with": ["elemental Cd"], "adds_to_formation_energy_eV": 0.52}}, "structure": {"cell": {"a": 4.521, "c": 7.688}, "sites": [["Ba", "1a", 0, 0, 0], ["Cd", "2d", "1/3", "2/3", 0.3708], ["As", "2d", "1/3", "2/3", 0.7367]], "relaxed_in": "r²SCAN+rVV10", "starting_structure": "a calculated one from the Materials Project"}, "ground_state": {"method": "r²SCAN+rVV10", "program": "our DFT code", "energy_above_hull_meV_per_atom": 0, "magnetic_order": "none"}, "notes_on_the_results": {"notes": ["Aligned by the mean electrostatic potential, HSE06's valence-band top lies 0.16 eV below r²SCAN+rVV10's, and its conduction-band bottom 0.15 eV above r²SCAN+rVV10's, whose gap is 0.68 eV with the supercell's settings. Unless it is said below, a deep level stays put while those edges move, so its depth changes by that edge's shift.", "The level (0/−1) is shallow: no deeper state of its hole was found by a search that began in PBEsol, and a hydrogen-like model with a calculated band mass of 0.39 free-electron masses binds it by roughly 0.013 eV. The level (−1/−2) is shallow: no deeper state of its hole was found by a search that began in PBEsol, and a hydrogen-like model with a calculated band mass of 0.39 free-electron masses binds it by roughly 0.052 eV. No positive state was found to be stable in the gap (though the crossing (+2/−2) lies only 0.06 eV inside the valence band).", "At a charge of −2, its 4 nearest As (at first 2.74 to 2.81 Å away) move about 0.05 Å outwards, and its 3 nearest Cd (at first 3.28 Å away) move about 0.2 Å inwards.", "At a charge of +2 it or the atoms near it can rearrange, but the best such structure that was found misses being stable by 0.32 eV where it comes nearest: one As atom nearby moves 2.7 Å, into the empty site, and then has 3 As at 2.64 to 2.67 Å.", "The remaining notes are on the crystal's structure and ground state.", "Learned potentials relaxed some other structures of this formula and put them higher, and DFT didn't calculate them, so one may still be lower.", "At its size, the gap in r²SCAN+rVV10 is typically 20 to 40% too narrow, by our tests, and can be under half the real one."], "on_the_method": {"known_error": "This sort of defect wasn't checked systematically, but donors' levels deeper than 0.1 eV were 0.4 eV from measured ones on average, and anion vacancies' 0.6 eV; formation energies were 0.5 eV off for Schottky and Frenkel pairs, nearly all in halides, and a like calculation of neutral oxygen vacancies was 0.8 eV off."}}, "run_times": {"this_property": ["Our DFT code, r²SCAN single point, 2 runs (5 atoms): 4 s (75 k-points) and 6 s (320 k-points) on 4 vCPUs (AMD EPYC).", "Our DFT code, r²SCAN single point with band energies, 5 runs (5 atoms, 196 k-points): from 5 s (bands at 6 k-points) to 11 s (bands at 118 k-points) on 4 vCPUs (AMD EPYC), summing to 35 s.", "Our DFT code, HSE06 single point with band energies (5 atoms, 144 k-points, bands at 1 k-point): 22 s on 16 vCPUs (AMD EPYC).", "Our DFT code, r²SCAN single point with band energies (5 atoms, 196 k-points, bands at 4 k-points): 13 s on 4 vCPUs (Intel Xeon).", "Our DFT code, r²SCAN DFPT Γ-point phonons, permittivity and Born charges with their ground state (5 atoms, 320 k-points, 845-point k-mesh for the density and further k-points of its own for the field's response): 42 s on 16 vCPUs (AMD EPYC).", "pydefect, finite-size charge corrections, 17 runs: 2 to 3 s each on 4 vCPUs, summing to 40 s.", "Its runs, timed or not, include those on the perfect crystal, and any on an element, but not those behind its hull of competing phases."]}}